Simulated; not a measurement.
{"formula": "Sc6GaBi2", "space_group": "P-62m", "property": "orbital make-up of the electronic states", "method": {"name": "r²SCAN, with Löwdin's projections of the states", "program": "our DFT code", "known_error": "In our tests on 61 crystals, our DFT code and VASP agreed within 0.05 eV on a centre and 1 point on a share nine times in ten, but another choice of orbitals often changes a share by 10 to 60% of itself, and typically moves a centre by 0.1 eV, or by 0.3 for an early metal's d and 0.7 for a metal's p."}, "notes": ["Our DFT code projects the states on free atoms' orbitals, made orthogonal by Löwdin's method, and our own script averages over energy, so counts and shares are approximate.", "A shell's centre is the mean energy of the middle 80% of its filled states, over all its element's atoms, and its marks are the means around their 10% and 90% points. Its count includes its share of the bonds, so a formally empty shell has one too.", "Energies are from the Fermi level, and states are counted down to −17 eV. A shell may have gaps between its marks, so its centre is a mean and needn't be a level. Weight in a distant band can pull a mark far out, and the centre too.", "Densities of states are of both spins, and are converged to about 5%, except beside narrow peaks and in dips. Those at the Fermi level are averaged over about 0.1 eV, so beside a steep edge they take in its tail.", "The rest of the states lies in shells that aren't named, such as most elements' outer s, or in no orbital, as between the atoms. Most metals' empty p shells aren't projected on, so their neighbours' counts and shares take in part of that weight.", "The d shell of Sc is wide enough to take in part of the neighbours' states, so its weight in the filled states and at the Fermi level can be too high.", "These states are calculated without spin–orbit coupling, which would split Bi 6p.", "The remaining notes are on the crystal's structure and ground state.", "r²SCAN can give a metal moments that are too large, or that the real one lacks, and can choose the wrong order."], "structure": {"cell": {"a": 7.684, "c": 4.181}, "sites": [["Sc", "3f", 0.3972, 0, 0], ["Sc", "3g", 0.7637, 0, 0.5], ["Ga", "1a", 0, 0, 0], ["Bi", "2d", "1/3", "2/3", 0.5]], "relaxed_in": "r²SCAN", "starting_structure": "a calculated one from the Alexandria database"}, "values": {"filled_shells": {"Sc 3d": {"electrons_per_atom": 1.9, "centre_eV": -1.59, "lower_mark_eV": -4.5, "upper_mark_eV": -0.3}, "Ga 4s": {"electrons_per_atom": 1.2, "centre_eV": -6.73, "lower_mark_eV": -7.2, "upper_mark_eV": -4.8}, "Ga 4p": {"electrons_per_atom": 3.0, "centre_eV": -1.98, "lower_mark_eV": -3.8, "upper_mark_eV": -1.2}, "Bi 6s": {"electrons_per_atom": 1.6, "centre_eV": -11.78, "lower_mark_eV": -12.1, "upper_mark_eV": -10.5}, "Bi 6p": {"electrons_per_atom": 4.0, "centre_eV": -3.38, "lower_mark_eV": -4.7, "upper_mark_eV": -1.9}}, "states_at_the_fermi_level_per_eV_per_atom": 0.66, "mean_states_per_eV_per_atom_in_ranges_from_the_fermi_level": {"−1.5 to 0 eV": 0.58, "−0.3 to 0 eV": 0.51, "0 to 0.3 eV": 0.85, "0 to 1.5 eV": 1.03}, "shares_at_the_fermi_level_percent": {"Sc 3d": 80, "Ga 4p": 2, "Bi 6p": 2, "Ga 4s": 1, "the rest": 15}, "states_at_the_fermi_level_per_eV_per_atom_of_its_element": {"Sc 3d": 0.8, "Ga 4s": 0.031, "Ga 4p": 0.13, "Bi 6s": 0.002, "Bi 6p": 0.053}}, "ground_state": {"method": "r²SCAN", "program": "our DFT code", "energy_above_hull_meV_per_atom": 0, "magnetic_order": "ferromagnetic"}, "notes_on_the_results": {"notes": ["Within 1.5 eV of the Fermi level the density of states, per eV and atom and averaged over about 0.1 eV, is highest (1.59) at the upper end of that range. Within 1.5 eV of the Fermi level it is lowest (0.37) at −0.60 eV."]}, "run_times": {"this_property": ["Our DFT code, r²SCAN single point with density of states (9 atoms, 324 k-points, 1,600-point k-mesh for the density of states, spin-polarised): 41 s on 16 vCPUs (AMD EPYC)."]}}